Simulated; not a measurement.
{"formula": "LiMnCrF6", "space_group": "P-31c", "property": "orbital make-up of the electronic states", "method": {"name": "r²SCAN+U (U = 1.7 eV on Mn and 1 eV on Cr), with Löwdin's projections of the states", "program": "our DFT code", "known_error": "In our tests on eleven compounds of Cr to Ni, VASP's U, which acts on other orbitals than our DFT code's, gave the d states 1 to 9 points more of the valence edge, in one made the lowest empty state another band's, and moved the d states' centre up by up to 0.4 eV and the anion's p down by up to 0.6 in the five where those were compared, while another choice of orbitals often changes a share by 10 to 60% of itself."}, "notes": ["Our DFT code projects the states on free atoms' orbitals, made orthogonal by Löwdin's method, and our own script averages over energy, so counts and shares are approximate.", "A shell's centre is the mean energy of the middle 80% of its filled states, over all its element's atoms, and its marks are the means around their 10% and 90% points. Its count includes its share of the bonds, so a formally empty shell has one too.", "What a shell has below the lowest energy that is counted, as in the 2s bands of N, O and F, is left out, so its count can be short.", "Energies are from the valence-band top, and states are counted down to −12 eV. A shell may have gaps between its marks, so its centre is a mean and needn't be a level. Weight in a distant band can pull a mark far out, and the centre too.", "The U lowers the filled states of the shell that it acts on and raises the empty ones, so these figures depend on its size.", "The shares of the highest filled and the lowest empty state are means over any states that are degenerate with them. Those within 0.3 eV can differ, since a flatter band nearby can outweigh that state.", "The rest of the states lies in shells that aren't named, such as most elements' outer s, or in no orbital, as between the atoms. Most metals' empty p shells aren't projected on, so their neighbours' counts and shares take in part of that weight.", "The remaining notes are on the crystal's structure and ground state.", "In our tests on five chlorides and bromides, the gap in r²SCAN with a U was up to 1.5 eV too narrow. We have tested no fluoride, whose gap may be several eV too narrow.", "r²SCAN+U can choose the wrong magnetic order, or give one to a crystal that really has none."], "caution": "The crystal's structure or ground state is in some doubt; see the notes after the results.", "values": {"filled_shells": {"Mn 3d": {"electrons_per_atom": 5.1, "centre_eV": -1.67, "lower_mark_eV": -5.0, "upper_mark_eV": -0.1}, "Cr 3d": {"electrons_per_atom": 3.9, "centre_eV": -2.68, "lower_mark_eV": -5.8, "upper_mark_eV": -0.8}, "F 2p": {"electrons_per_atom": 5.7, "centre_eV": -4.32, "lower_mark_eV": -5.7, "upper_mark_eV": -2.7}}, "shares_within_0.3_eV_of_the_valence_band_top_percent": {"Mn 3d": 62, "F 2p": 30, "Cr 3d": 6, "the rest": 2}, "shares_within_0.3_eV_of_the_conduction_band_bottom_percent": {"Cr 3d": 73, "F 2p": 20, "the rest": 6}, "shares_of_the_highest_filled_state_percent": {"Mn 3d": 58, "F 2p": 32, "Cr 3d": 8, "the rest": 2}, "shares_of_the_lowest_empty_state_percent": {"Cr 3d": 74, "F 2p": 18, "the rest": 7}, "other_spins_edge_below_the_valence_band_top_eV": 2.65, "other_spins_edge_above_the_conduction_band_bottom_eV": 0.74, "top_and_bottom_have_opposite_spins": false}, "structure": {"cell": {"a": 5.264, "c": 8.667}, "sites": [["Li", "2b", 0, 0, 0], ["Mn", "2c", "1/3", "2/3", 0.25], ["Cr", "2d", "2/3", "1/3", 0.25], ["F", "12i", 0.0294, 0.3584, 0.6299]], "relaxed_in": "r²SCAN+U (U = 1.7 eV on Mn and 1 eV on Cr)", "starting_structure": "a calculated one from the Alexandria database"}, "ground_state": {"method": "r²SCAN+U", "program": "our DFT code", "energy_above_hull_meV_per_atom": 62, "magnetic_order": "ferromagnetic", "kind_of_order_is_decided_in_this_method": false}, "notes_on_the_results": {"notes": ["The remaining notes are on the crystal's structure and ground state.", "The crystal lies 62 meV per atom above another structure of this formula, one built by analogy with a form of LiMnVF₆, in space group P321.", "The magnetic order is undecided, since the lowest states are too close to rank with confidence.", "The gap depends on the order: in r²SCAN+U and on the same k-points, another state, with opposed spins and no net moment, has a gap that is 0.07 eV wider."]}, "run_times": {"this_property": ["Our DFT code, r²SCAN+U single point with density of states (18 atoms, 108 k-points, 1,008-point k-mesh for the density of states, spin-polarised): 31 s on 16 vCPUs (Intel Xeon)."]}}